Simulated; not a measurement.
{"formula": "Ta5Nb4Pt", "space_group": "P4/mmm", "property": "relaxed structure and formation energy", "method": {"name": "r²SCAN", "program": "dft", "known_error": "On alloys and other crystals with few anions or none in our tests, it missed measured formation enthalpies by 0.05 eV per atom and volumes by 1.5% on average. Its competing phases and elements may have used any of our builds. Put on one zero, their energies agreed within 0.13 meV per atom in nine of ten, but about one magnetic run in fifty ended in another state."}, "notes": ["A learned potential took the relaxation's first steps, and DFT finished it. No distortion of lower symmetry was looked for, except any that an order of spins or orbitals brings, so the crystal may be unstable against one.", "The values with spin–orbit coupling rest on a further run, with no atom moved. All the others leave it out.", "The hull is built from a list of measured and predicted phases of these elements, in the same method. Most of those were relaxed by a learned potential and then loosely by DFT, which in a few left the potential's cell as it was.", "In our tests the cohesive energies of 22 transition metals missed by 0.4 eV per atom on average, and a compound carries its elements' errors in proportion.", "The states at the Fermi level are averaged over about 0.1 eV.", "A label such as Ta1 counts that element's sites, in the structure's order.", "The formation energy is relative to bcc Ta, bcc Nb and fcc Pt.", "Our list of phases has no other structure of this formula, so none was compared."], "values": {"formation_energy_eV_per_atom": -0.144, "energy_above_hull_meV_per_atom": 64, "cohesive_energy_eV_per_atom": 7.26, "band_gap_eV": 0.0, "states_at_fermi_level_per_eV_per_atom": 1.04, "unenhanced_sommerfeld_coefficient_mJ_per_K2_per_mol_of_atoms": 2.44, "density_g_per_cm3": 13.8, "volume_Å3_per_atom": 17.71, "magnetic_order": "none", "formation_energy_with_spin_orbit_eV_per_atom": -0.146, "band_gap_with_spin_orbit_eV": 0.0, "states_at_fermi_level_with_spin_orbit_per_eV_per_atom": 1.05, "dimensions_of_bonding": 3, "is_polar": false, "nearest_neighbours_Å": {"Ta–Nb": 2.82, "Ta–Pt": 2.82}, "neighbours": {"Ta1": "8 Nb at 2.86 Å and 6 Ta (4 at 3.31 and 2 at 3.32 Å)", "Ta2": "8 Nb (4 at 2.84 and 4 at 2.88 Å) and 6 Ta (1 at 3.19, 4 at 3.31 and 1 at 3.32 Å)", "Ta3": "4 Nb at 2.82 Å, 4 Pt at 2.82 Å and 6 Ta (1 at 3.16, 1 at 3.19 and 4 at 3.31 Å)", "Nb1": "8 Ta (4 at 2.86 and 4 at 2.88 Å) and 6 Nb (1 at 3.28, 1 at 3.30 and 4 at 3.31 Å)", "Nb2": "8 Ta (4 at 2.82 and 4 at 2.84 Å), 1 Pt at 3.16 Å and 5 Nb (1 at 3.30 and 4 at 3.31 Å)", "Pt": "8 Ta at 2.82 Å, 2 Nb at 3.16 Å and 4 Pt at 3.31 Å"}, "lowest_mixture_of_other_formulas": [{"formula": "Ta4Nb4Pt", "space_group": "I4/mmm", "share_of_atoms": 0.9, "formation_energy_eV_per_atom": -0.23, "structure_is_by_analogy": true}, {"formula": "Ta", "space_group": "P-42_1m", "share_of_atoms": 0.1, "formation_energy_eV_per_atom": -0.01, "lies_below_the_elements_reference": true, "structure_is_from": "the Materials Project"}], "energy_above_that_mixture_meV_per_atom": 64}, "structure": {"cell": {"a": 3.307, "c": 16.192}, "sites": [["Ta", "1a", 0, 0, 0], ["Ta", "2g", 0, 0, 0.2053], ["Ta", "2g", 0, 0, 0.4025], ["Nb", "2h", 0.5, 0.5, 0.1013], ["Nb", "2h", 0.5, 0.5, 0.3051], ["Pt", "1d", 0.5, 0.5, 0.5]], "relaxed_in": "r²SCAN", "before_relaxation": {"source": "a calculated one from the Alexandria database", "space_group": "P4/mmm", "cell": {"a": 3.321, "c": 16.266}, "sites": [["Ta", "1a", 0, 0, 0], ["Ta", "2g", 0, 0, 0.2049], ["Ta", "2g", 0, 0, 0.4024], ["Nb", "2h", 0.5, 0.5, 0.1011], ["Nb", "2h", 0.5, 0.5, 0.3048], ["Pt", "1d", 0.5, 0.5, 0.5]]}}, "notes_on_the_results": {"notes": ["No lower state came from starting with parallel or opposed spins."]}, "run_times": {"relaxation_and_ground_state": ["The learned potential PET-MAD, first guess at the structure, which DFT may not use (10 atoms): 18 s on 4 vCPUs (AMD EPYC).", "r²SCAN single point, 16 runs (10 atoms): from 13 s (50 k-points, spin-polarised) to 34 s (256 k-points, spin-polarised, light settings) on 4 vCPUs (AMD EPYC), summing to 6.2 min.", "r²SCAN single point, 4 runs (20 atoms, 128 k-points, spin-polarised, light settings): 12 to 22 s each on 16 vCPUs (AMD EPYC), summing to 70 s.", "r²SCAN relaxation (10 atoms, 256 k-points, 5 steps): 9 s on 16 vCPUs (AMD EPYC).", "r²SCAN single point with band energies (10 atoms, 288 k-points, bands at 141 k-points): 10 s on 16 vCPUs (AMD EPYC).", "r²SCAN single point with density of states (10 atoms, 98 k-points, 784-point k-mesh for the density of states): 21 s on 4 vCPUs (AMD EPYC).", "r²SCAN+SOC single point with density of states (10 atoms, 98 k-points, 784-point k-mesh for the density of states): 19 s on 16 vCPUs (AMD EPYC).", "Together these used 56 vCPU-minutes."]}}